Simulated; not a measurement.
{"formula": "Cu2ZnSnS4", "space_group": "I-42m", "property": "point defect", "of": {"defect": "F on S's site"}, "method": {"name": "HSE06 supercell at one k-point, with the atoms held where r²SCAN left them after a search in PBEsol, and corrected for its size", "program": "VASP 6.6.1, with our DFT code for the band gap and the permittivities, and pydefect 0.10.1 for the correction", "known_error": "Twenty donors' levels were 0.13 eV from measured ones on average, but the eight deeper than 0.1 eV were 0.3 off and the worst 1.2."}, "notes": ["Charges from +1 to −3 were calculated, in a supercell of 48 atoms whose images lie 10.1 Å apart. There, at one mean-value k-point, away from Γ, VASP relaxed 17 defect structures with PBEsol, and then, with r²SCAN, the best at each charge that the defect held. A relaxation stops, often at its first step in the second functional, once it is predicted to gain under 4 meV more in the first or 8 meV in the second, and that gain is counted. One that runs out of steps may have up to 50 meV left. The size correction (after Kumagai and Oba) uses a static permittivity of 10.5 to 11.2 by axis, from our DFT code's perturbation theory with r²SCAN. That functional gives this crystal a direct gap of only 0.33 eV, so the permittivity is a rough one, from a coarse k-mesh that avoids the points of high symmetry.", "VASP then ran HSE06 on four of the defect's structures and on the perfect cell, with the atoms held. Those are the states that were stable in r²SCAN or might become so, and the hybrid hasn't tested any other charge. The valence-band top is the perfect cell's highest level, moved by r²SCAN's step from its k-point to the true top, and the gap of 1.2 eV is HSE06's by our DFT code. These values leave out spin–orbit coupling, which hardly changes the ground state's gap.", "Only the nearest neighbours are listed, so longer bonds may be left out.", "The remaining notes are on the crystal's structure and ground state.", "r²SCAN puts Cu's and Ag's filled d levels too high, so such a compound's gap is typically 0.6 to 1.1 eV too narrow, and can close."], "caution": "Some of these results are doubtful; see the notes after them.", "structure": {"cell": {"a": 5.404, "c": 10.855}, "sites": [["Cu", "4d", 0, 0.5, 0.25], ["Zn", "2a", 0, 0, 0], ["Sn", "2b", 0, 0, 0.5], ["S", "8i", 0.2424, 0.2424, 0.1328]], "relaxed_in": "r²SCAN", "starting_structure": "a calculated one from the Materials Project"}, "values": {"host_band_gap_eV": 1.16}, "ground_state": {"method": "r²SCAN", "program": "our DFT code", "energy_above_hull_meV_per_atom": 5, "magnetic_order": "none"}, "notes_on_the_results": {"notes": ["As the Fermi level rises through the gap, the defect's charge seems to go from +1 to −1. (+1/−1) isn't settled: at a charge of 0, the study in r²SCAN, with self-interaction taken out, traps its electron, and the hybrid binds it less than that study does, and by under 0.6 eV if at all, on a structure from that study. Whatever that state's energy, the charges +1 and −1 cross 0.85 eV above the valence-band top and 0.30 eV below the conduction-band bottom, so the donor level is at least that deep. The charge of −1 may not be stable at all, since the state at a charge of 0 may lie lower.", "Counting from the valence-band top, the study from r²SCAN's energies, in the same gap, has (+1/0) at 0.77 eV; (0/−1) unsettled at 0.79 eV. That study's energy at a charge of 0 isn't plain r²SCAN's, whose self-interaction tends to spread a carrier. The trapped electron's energy is taken from its orbital, as calculated in the same structure without that carrier. Not all of that study's levels are settled.", "At a charge of +1, it has 1 Sn at 2.06 Å and 1 Zn at 2.13 Å, where S had 2 Cu at 2.30 Å, 1 Zn at 2.35 Å and 1 Sn at 2.44 Å (of which 2 Cu are now 3.40 to 3.44 Å away), and lies 0.8 Å off the site. At a charge of −1, it has 1 Zn at 1.92 Å and 1 Cu at 2.27 Å, where S had 2 Cu at 2.30 Å, 1 Zn at 2.35 Å and 1 Sn at 2.44 Å (of which 1 Cu is now 3.48 Å away and 1 Sn is now 2.73 Å away), and lies 1.1 Å off the site.", "With self-interaction taken out, the study in r²SCAN traps an electron 0.39 eV from the conduction-band bottom, at a charge of 0. Methods can differ by half an eV or more on such a carrier, even on one structure.", "These further numbers aren't settled. A state at a charge of 0 isn't counted, since a carrier is bound less than in r²SCAN with its self-interaction taken out. If it is counted, then by HSE06's own states, at +1, 0 and −1, the metastable (+1/0) lies 0.17 eV below the conduction-band bottom.", "Another form of this crystal is 3 meV per atom lower, so this one may be unstable to a distortion that this supercell can't hold."]}, "run_times": {"this_property": ["Our DFT code, HSE06 single point with band energies (8 atoms, 5×5×5 k-mesh, bands at 1 k-point): 46 s on 16 vCPUs (AMD EPYC).", "Our DFT code, r²SCAN single point with band energies (8 atoms, 147 k-points, bands at 4 k-points): 7 s on 4 vCPUs (AMD EPYC).", "Our DFT code, r²SCAN DFPT permittivity and Born charges with their ground state (8 atoms, 75 k-points): 5.6 min on 4 vCPUs (AMD EPYC).", "Our DFT code, r²SCAN DFPT Γ-point phonons with their ground state (8 atoms, 75 k-points): 5.6 min on 16 vCPUs (AMD EPYC).", "pydefect, finite-size charge corrections, 24 runs: 2 to 4 s each on 4 vCPUs, summing to 60 s.", "Its runs, timed or not, include those on the perfect crystal, and the semilocal search for the defect's structures."]}}